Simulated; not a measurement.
{"formula": "CsNaN4", "space_group": "I4_1/amd", "property": "electric field gradients and quadrupole couplings", "method": {"name": "r²SCAN", "program": "dft", "known_error": "In our tests on 74 crystals, none a known magnet or with a U, 83 quadrupole couplings lay typically 10% from the measured ones, but small ones can be far off, and in four salts with nearly degenerate d orbitals Fe's Mössbauer splittings were mostly 1.6 to 3 times too large."}, "notes": ["The gradients are for atoms at rest. Vzz is the tensor's principal value of largest size. A coupling is the size of eQVzz/h, for the isotope's tabulated quadrupole moment Q (Stone, IAEA, INDC(NDS)-0833, 2021).", "The gradients are those of the magnetic state, whose order, uneven filling of the orbitals or slight distortion can give a site a gradient or an asymmetry that the structure's symmetry forbids. Where it makes a site's atoms differ, the largest is given. An NQR line leaves out the hyperfine field of that order, which would split it.", "The remaining notes are on the crystal's structure and ground state.", "r²SCAN can give a metal moments that are too large, or that the real one lacks, and can choose the wrong order."], "caution": "Some of these results are doubtful; see the notes after them.", "structure": {"origin_choice": 2, "cell": {"a": 6.166, "c": 12.078}, "sites": [["Cs", "4a", 0, 0.75, 0.125], ["Na", "4b", 0, 0.25, 0.375], ["N", "16h", 0, 0.1552, 0.6075]], "relaxed_in": "r²SCAN", "starting_structure": "a calculated one from the Alexandria database"}, "values": {"sites": {"Cs": {"Vzz_1e21_V_per_m2": 6.09, "asymmetry": 0.0, "isotope": "133Cs", "quadrupole_coupling_size_MHz": 0.505, "highest_NQR_line_MHz": 0.108}, "Na": {"Vzz_1e21_V_per_m2": 1.07, "asymmetry": 0.0, "Vzz_axis": "along c", "isotope": "23Na", "quadrupole_coupling_size_MHz": 2.68, "highest_NQR_line_MHz": 1.34}, "N": {"Vzz_1e21_V_per_m2": -5.08, "asymmetry": 0.2, "isotope": "14N", "quadrupole_coupling_size_MHz": 2.51, "highest_NQR_line_MHz": 2.01}}}, "ground_state": {"method": "r²SCAN", "program": "dft", "energy_above_hull_meV_per_atom": 42, "magnetic_order": "ferromagnetic", "kind_of_order_is_decided_in_this_method": false}, "notes_on_the_results": {"notes": ["At Cs and N, a coarser mesh of k-points may change the gradient by up to a quarter, or by 0.04 × 10²¹ V/m² where it is small."]}, "run_times": {"this_property": ["r²SCAN single point with electric field gradients, 2 runs (12 atoms, spin-polarised): 19 s (864 k-points) and 19 s (392 k-points) on 16 vCPUs."]}}